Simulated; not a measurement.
{"series": "The resistivity of foreign atoms on the Mo site of MoSi2", "what_changes": "the foreign element", "about": "These values are gathered from the members' own records, and the series may have further members that aren't given here. A pair of members is compared in the methods that have both. The methods disagree on it if two put it in opposite orders, each by more than any stated margin, and it's otherwise too close to tell if one is within that margin. Signs are counted likewise. A percentage is null where the mean size is within the margin. Agreement between methods doesn't show that they're right.", "quantities": [{"quantity": "the added resistivity in the dilute limit, in µΩ·cm per at.%, as a mean over directions", "methods_and_checks": ["The cold residual resistivity of a lone relaxed defect, by plane-wave PAW DFT, with no spin–orbit coupling. This method passed its lab check on elemental metals. The main method differed from the measured residual resistivities of 67 solutes and vacancies, in 12 elemental metals, by 30% on average, where our limit for passing is 35%. The 6 vacancies were off by a factor of 1.6 on average (5 too high), and the 12 solutes in cobalt by a factor of 1.6 on average (11 too low). The worst was a magnetic solute, too low by a factor of 4.9 in r²SCAN, but within a quarter in three other functionals. The main method differed from 6 less certain values, among them Ru's only two, by a factor of 2.3 on average. We found no measurement for Rh, Ir or a compound."], "members": [{"member": "H bound to a vacancy on the Mo site", "note": "Defects add very much in this crystal, as they do in semimetals. The value is only the slope at vanishing concentration, with the pure, cold crystal's Fermi level. A whole at.% would shift and blur the bands, and may add far less, as it may at room temperature.", "r²SCAN": 72.9, "PBEsol": 81.3, "RPBE": 78.8, "LAK": 64.4}, {"member": "B beside a vacancy on the Mo site", "note": "Defects add very much in this crystal, as they do in semimetals. The value is only the slope at vanishing concentration, with the pure, cold crystal's Fermi level. A whole at.% would shift and blur the bands, and may add far less, as it may at room temperature. In r²SCAN it's only metastable, since the same atoms are 0.69 eV lower as a pair: B in a hole 2.6 Å from a vacancy on the Mo site.", "r²SCAN": 147.0, "PBEsol": 136.0, "RPBE": 139.0, "LAK": 162.0}, {"member": "N bound to a vacancy on the Mo site", "note": "Defects add very much in this crystal, as they do in semimetals. The value is only the slope at vanishing concentration, with the pure, cold crystal's Fermi level. A whole at.% would shift and blur the bands, and may add far less, as it may at room temperature.", "r²SCAN": 124.0, "PBEsol": 121.0, "RPBE": 123.0, "LAK": 133.0}, {"member": "O bound to a vacancy on the Mo site", "note": "Defects add very much in this crystal, as they do in semimetals. The value is only the slope at vanishing concentration, with the pure, cold crystal's Fermi level. A whole at.% would shift and blur the bands, and may add far less, as it may at room temperature.", "r²SCAN": 85.9, "PBEsol": 89.5, "RPBE": 88.8, "LAK": 84.6}, {"member": "F bound to a vacancy on the Mo site", "note": "Defects add very much in this crystal, as they do in semimetals. The value is only the slope at vanishing concentration, with the pure, cold crystal's Fermi level. A whole at.% would shift and blur the bands, and may add far less, as it may at room temperature.", "r²SCAN": 79.1, "PBEsol": 84.4, "RPBE": 83.6, "LAK": 73.8}, {"member": "Mg", "note": "Defects add very much in this crystal, as they do in semimetals. The value is only the slope at vanishing concentration, with the pure, cold crystal's Fermi level. A whole at.% would shift and blur the bands, and may add far less, as it may at room temperature. The small cell's value is 28% higher, so the large one's may not have converged. In r²SCAN, PBEsol, RPBE and LAK the program warns that the defect's disturbance fills the supercell.", "r²SCAN": 137.0, "PBEsol": 131.0, "RPBE": 132.0, "LAK": 143.0}, {"member": "Al", "note": "Defects add very much in this crystal, as they do in semimetals. The value is only the slope at vanishing concentration, with the pure, cold crystal's Fermi level. A whole at.% would shift and blur the bands, and may add far less, as it may at room temperature. The small cell's value is 59% higher, so the large one's may not have converged. Its r²SCAN energy of formation is about 0.3 eV lower than in the small cell, and so may not have converged. In r²SCAN, PBEsol, RPBE and LAK the program warns that the defect's disturbance fills the supercell.", "r²SCAN": 201.0, "PBEsol": 176.0, "RPBE": 184.0, "LAK": 234.0}, {"member": "P bound to a vacancy on the Mo site", "note": "Defects add very much in this crystal, as they do in semimetals. The value is only the slope at vanishing concentration, with the pure, cold crystal's Fermi level. A whole at.% would shift and blur the bands, and may add far less, as it may at room temperature.", "r²SCAN": 172.0, "PBEsol": 153.0, "RPBE": 158.0, "LAK": 195.0}, {"member": "S bound to a vacancy on the Mo site", "note": "Defects add very much in this crystal, as they do in semimetals. The value is only the slope at vanishing concentration, with the pure, cold crystal's Fermi level. A whole at.% would shift and blur the bands, and may add far less, as it may at room temperature.", "r²SCAN": 171.0, "PBEsol": 169.0, "RPBE": 169.0, "LAK": 177.0}, {"member": "Cl bound to a vacancy on the Mo site", "note": "Defects add very much in this crystal, as they do in semimetals. The value is only the slope at vanishing concentration, with the pure, cold crystal's Fermi level. A whole at.% would shift and blur the bands, and may add far less, as it may at room temperature.", "r²SCAN": 121.0, "PBEsol": 124.0, "RPBE": 123.0, "LAK": 117.0}, {"member": "Ar bound to a vacancy on the Mo site", "note": "Defects add very much in this crystal, as they do in semimetals. The value is only the slope at vanishing concentration, with the pure, cold crystal's Fermi level. A whole at.% would shift and blur the bands, and may add far less, as it may at room temperature. Its r²SCAN energy of formation is about 0.3 eV lower than in the small cell, and so may not have converged. In r²SCAN, PBEsol, RPBE and LAK the program warns that the defect's disturbance fills the supercell.", "r²SCAN": 178.0, "PBEsol": 163.0, "RPBE": 169.0, "LAK": 193.0}, {"member": "Ti", "note": "Defects add very much in this crystal, as they do in semimetals. The value is only the slope at vanishing concentration, with the pure, cold crystal's Fermi level. A whole at.% would shift and blur the bands, and may add far less, as it may at room temperature. The small cell's value is 46% higher, so the large one's may not have converged. In r²SCAN, PBEsol, RPBE and LAK the program warns that the defect's disturbance fills the supercell.", "r²SCAN": 85.9, "PBEsol": 73.2, "RPBE": 78.4, "LAK": 102.0}, {"member": "V", "note": "Defects add very much in this crystal, as they do in semimetals. The value is only the slope at vanishing concentration, with the pure, cold crystal's Fermi level. A whole at.% would shift and blur the bands, and may add far less, as it may at room temperature. The small cell's value is 57% higher, so the large one's may not have converged. In r²SCAN, PBEsol, RPBE and LAK the program warns that the defect's disturbance fills the supercell.", "r²SCAN": 17.8, "PBEsol": 14.2, "RPBE": 15.6, "LAK": 22.7}, {"member": "Cr", "note": "Its final runs have a smearing of 0.03 eV, in place of our usual 0.1, unless this note says otherwise. Defects add very much in this crystal, as they do in semimetals. The value is only the slope at vanishing concentration, with the pure, cold crystal's Fermi level. A whole at.% would shift and blur the bands, and may add far less, as it may at room temperature. The small cell's value is 25% lower, so the large one's may not have converged. In r²SCAN and LAK the program warns that the defect's disturbance fills the supercell.", "r²SCAN": 2.07, "PBEsol": 1.82, "RPBE": 1.91, "LAK": 1.91}, {"member": "Mn", "r²SCAN": 18.3, "PBEsol": 35.0, "RPBE": 33.5}, {"member": "Fe", "note": "Defects add very much in this crystal, as they do in semimetals. The value is only the slope at vanishing concentration, with the pure, cold crystal's Fermi level. A whole at.% would shift and blur the bands, and may add far less, as it may at room temperature. The functionals differ widely here. A magnetic defect's scattering depends on how near each puts its spin-split levels to the Fermi level, so the first one's value is no surer than the others'.", "r²SCAN": 42.4, "PBEsol": 56.7, "RPBE": 45.8}, {"member": "Co", "note": "Its final runs have a smearing of 0.03 eV, in place of our usual 0.1, unless this note says otherwise. Defects add very much in this crystal, as they do in semimetals. The value is only the slope at vanishing concentration, with the pure, cold crystal's Fermi level. A whole at.% would shift and blur the bands, and may add far less, as it may at room temperature. It has a moment only in r²SCAN and RPBE, and r²SCAN tends to overstate metals' moments. In r²SCAN the program warns that the defect's disturbance fills the supercell.", "r²SCAN": 76.9, "PBEsol": 104.0, "RPBE": 96.0}, {"member": "Ni", "note": "Defects add very much in this crystal, as they do in semimetals. The value is only the slope at vanishing concentration, with the pure, cold crystal's Fermi level. A whole at.% would shift and blur the bands, and may add far less, as it may at room temperature.", "r²SCAN": 91.6, "PBEsol": 88.6, "RPBE": 87.8, "LAK": 93.5}, {"member": "Cu", "note": "Defects add very much in this crystal, as they do in semimetals. The value is only the slope at vanishing concentration, with the pure, cold crystal's Fermi level. A whole at.% would shift and blur the bands, and may add far less, as it may at room temperature.", "r²SCAN": 115.0, "PBEsol": 111.0, "RPBE": 111.0, "LAK": 116.0}, {"member": "Zn", "note": "Defects add very much in this crystal, as they do in semimetals. The value is only the slope at vanishing concentration, with the pure, cold crystal's Fermi level. A whole at.% would shift and blur the bands, and may add far less, as it may at room temperature. The small cell's value is 23% higher, so the large one's may not have converged. In r²SCAN, PBEsol, RPBE and LAK the program warns that the defect's disturbance fills the supercell.", "r²SCAN": 150.0, "PBEsol": 140.0, "RPBE": 142.0, "LAK": 160.0}, {"member": "Ga", "note": "Defects add very much in this crystal, as they do in semimetals. The value is only the slope at vanishing concentration, with the pure, cold crystal's Fermi level. A whole at.% would shift and blur the bands, and may add far less, as it may at room temperature. The small cell's value is 46% higher, so the large one's may not have converged. Its r²SCAN energy of formation is about 0.4 eV lower than in the small cell, and so may not have converged. In r²SCAN, PBEsol, RPBE and LAK the program warns that the defect's disturbance fills the supercell.", "r²SCAN": 218.0, "PBEsol": 191.0, "RPBE": 199.0, "LAK": 254.0}, {"member": "Ge", "note": "Defects add very much in this crystal, as they do in semimetals. The value is only the slope at vanishing concentration, with the pure, cold crystal's Fermi level. A whole at.% would shift and blur the bands, and may add far less, as it may at room temperature. The small cell's value is 52% higher, so the large one's may not have converged. Its r²SCAN energy of formation is about 0.4 eV lower than in the small cell, and so may not have converged. In r²SCAN, PBEsol, RPBE and LAK the program warns that the defect's disturbance fills the supercell.", "r²SCAN": 306.0, "PBEsol": 320.0, "RPBE": 428.0, "LAK": 383.0}, {"member": "Zr", "note": "Defects add very much in this crystal, as they do in semimetals. The value is only the slope at vanishing concentration, with the pure, cold crystal's Fermi level. A whole at.% would shift and blur the bands, and may add far less, as it may at room temperature. The small cell's value is 35% higher, so the large one's may not have converged. In r²SCAN, PBEsol, RPBE and LAK the program warns that the defect's disturbance fills the supercell.", "r²SCAN": 98.3, "PBEsol": 84.4, "RPBE": 90.4, "LAK": 116.0}, {"member": "Nb", "note": "Defects add very much in this crystal, as they do in semimetals. The value is only the slope at vanishing concentration, with the pure, cold crystal's Fermi level. A whole at.% would shift and blur the bands, and may add far less, as it may at room temperature. The small cell's value is 33% higher, so the large one's may not have converged. In r²SCAN, PBEsol, RPBE and LAK the program warns that the defect's disturbance fills the supercell.", "r²SCAN": 24.0, "PBEsol": 20.0, "RPBE": 21.6, "LAK": 28.9}, {"member": "Ru", "note": "Defects add very much in this crystal, as they do in semimetals. The value is only the slope at vanishing concentration, with the pure, cold crystal's Fermi level. A whole at.% would shift and blur the bands, and may add far less, as it may at room temperature. The small cell's value is 18% higher, so the large one's may not have converged. In r²SCAN, PBEsol, RPBE and LAK the program warns that the defect's disturbance fills the supercell.", "r²SCAN": 103.0, "PBEsol": 77.8, "RPBE": 87.0, "LAK": 141.0}, {"member": "Rh", "note": "Defects add very much in this crystal, as they do in semimetals. The value is only the slope at vanishing concentration, with the pure, cold crystal's Fermi level. A whole at.% would shift and blur the bands, and may add far less, as it may at room temperature. In r²SCAN, PBEsol, RPBE and LAK the program warns that the defect's disturbance fills the supercell.", "r²SCAN": 124.0, "PBEsol": 105.0, "RPBE": 113.0, "LAK": 154.0}, {"member": "Pd", "note": "Defects add very much in this crystal, as they do in semimetals. The value is only the slope at vanishing concentration, with the pure, cold crystal's Fermi level. A whole at.% would shift and blur the bands, and may add far less, as it may at room temperature.", "r²SCAN": 136.0, "PBEsol": 113.0, "RPBE": 110.0, "LAK": 160.0}, {"member": "Ag", "note": "Defects add very much in this crystal, as they do in semimetals. The value is only the slope at vanishing concentration, with the pure, cold crystal's Fermi level. A whole at.% would shift and blur the bands, and may add far less, as it may at room temperature.", "r²SCAN": 141.0, "PBEsol": 128.0, "RPBE": 130.0, "LAK": 154.0}, {"member": "In", "note": "Defects add very much in this crystal, as they do in semimetals. The value is only the slope at vanishing concentration, with the pure, cold crystal's Fermi level. A whole at.% would shift and blur the bands, and may add far less, as it may at room temperature. The small cell's value is 35% higher, so the large one's may not have converged. Its r²SCAN energy of formation is about 0.4 eV lower than in the small cell, and so may not have converged. In r²SCAN, PBEsol, RPBE and LAK the program warns that the defect's disturbance fills the supercell.", "r²SCAN": 251.0, "PBEsol": 218.0, "RPBE": 227.0, "LAK": 293.0}, {"member": "Sn", "note": "Defects add very much in this crystal, as they do in semimetals. The value is only the slope at vanishing concentration, with the pure, cold crystal's Fermi level. A whole at.% would shift and blur the bands, and may add far less, as it may at room temperature. The small cell's value is 46% higher, so the large one's may not have converged. Its r²SCAN energy of formation is about 0.6 eV lower than in the small cell, and so may not have converged. In r²SCAN, PBEsol, RPBE and LAK the program warns that the defect's disturbance fills the supercell.", "r²SCAN": 339.0, "PBEsol": 283.0, "RPBE": 301.0, "LAK": 417.0}, {"member": "Sb", "note": "Defects add very much in this crystal, as they do in semimetals. The value is only the slope at vanishing concentration, with the pure, cold crystal's Fermi level. A whole at.% would shift and blur the bands, and may add far less, as it may at room temperature. Its r²SCAN energy of formation is about 0.5 eV lower than in the small cell, and so may not have converged. In r²SCAN, PBEsol, RPBE and LAK the program warns that the defect's disturbance fills the supercell.", "r²SCAN": 438.0, "PBEsol": 397.0, "RPBE": 503.0, "LAK": 569.0}, {"member": "Hf", "note": "Defects add very much in this crystal, as they do in semimetals. The value is only the slope at vanishing concentration, with the pure, cold crystal's Fermi level. A whole at.% would shift and blur the bands, and may add far less, as it may at room temperature. The small cell's value is 37% higher, so the large one's may not have converged. In r²SCAN, PBEsol, RPBE and LAK the program warns that the defect's disturbance fills the supercell.", "r²SCAN": 100.0, "PBEsol": 86.7, "RPBE": 93.4, "LAK": 118.0}, {"member": "Ta", "note": "Defects add very much in this crystal, as they do in semimetals. The value is only the slope at vanishing concentration, with the pure, cold crystal's Fermi level. A whole at.% would shift and blur the bands, and may add far less, as it may at room temperature. The small cell's value is 25% higher, so the large one's may not have converged. In r²SCAN, PBEsol, RPBE and LAK the program warns that the defect's disturbance fills the supercell.", "r²SCAN": 27.3, "PBEsol": 23.4, "RPBE": 25.4, "LAK": 32.4}, {"member": "W", "note": "Defects add very much in this crystal, as they do in semimetals. The value is only the slope at vanishing concentration, with the pure, cold crystal's Fermi level. A whole at.% would shift and blur the bands, and may add far less, as it may at room temperature. Spin–orbit coupling, which these values lack, raises the small cell's by 40%.", "r²SCAN": 0.594, "PBEsol": 0.557, "RPBE": 0.635, "LAK": 0.796}, {"member": "Re", "note": "Defects add very much in this crystal, as they do in semimetals. The value is only the slope at vanishing concentration, with the pure, cold crystal's Fermi level. A whole at.% would shift and blur the bands, and may add far less, as it may at room temperature. The small cell's value is 48% higher, so the large one's may not have converged. In r²SCAN, PBEsol, RPBE and LAK the program warns that the defect's disturbance fills the supercell.", "r²SCAN": 19.4, "PBEsol": 14.5, "RPBE": 16.2, "LAK": 25.8}, {"member": "Ir", "note": "Defects add very much in this crystal, as they do in semimetals. The value is only the slope at vanishing concentration, with the pure, cold crystal's Fermi level. A whole at.% would shift and blur the bands, and may add far less, as it may at room temperature. In r²SCAN, PBEsol, RPBE and LAK the program warns that the defect's disturbance fills the supercell.", "r²SCAN": 170.0, "PBEsol": 128.0, "RPBE": 143.0, "LAK": 237.0}, {"member": "Pt", "note": "Defects add very much in this crystal, as they do in semimetals. The value is only the slope at vanishing concentration, with the pure, cold crystal's Fermi level. A whole at.% would shift and blur the bands, and may add far less, as it may at room temperature. In r²SCAN, PBEsol and LAK the program warns that the defect's disturbance fills the supercell.", "r²SCAN": 169.0, "PBEsol": 140.0, "RPBE": 146.0, "LAK": 213.0}], "agreement": {"margin": 0.1, "PBEsol against r²SCAN": {"on_each_member's_sign": {"agree": 37, "disagree": 0}, "on_each_pair's_order": {"agree": 625, "disagree": 36, "too_close_to_tell": 5}, "mean_difference": -10.0, "mean_absolute_difference_as_percent_of_the_mean_size": 11.7, "mean_absolute_difference_in_changes_between_members_as_percent_of_their_mean_size": 19.1}, "RPBE against r²SCAN": {"on_each_member's_sign": {"agree": 37, "disagree": 0}, "on_each_pair's_order": {"agree": 636, "disagree": 26, "too_close_to_tell": 4}, "mean_difference": -1.58, "mean_absolute_difference_as_percent_of_the_mean_size": 11.3, "mean_absolute_difference_in_changes_between_members_as_percent_of_their_mean_size": 21.9}, "LAK against r²SCAN": {"on_each_member's_sign": {"agree": 34, "disagree": 0}, "on_each_pair's_order": {"agree": 538, "disagree": 18, "too_close_to_tell": 5}, "mean_difference": 22.2, "mean_absolute_difference_as_percent_of_the_mean_size": 17.2, "mean_absolute_difference_in_changes_between_members_as_percent_of_their_mean_size": 28.5}}}]}